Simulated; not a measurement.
{"formula": "Cr2Se3S", "space_group": "P3m1", "property": "electric field gradients and quadrupole couplings", "method": {"name": "r²SCAN+rVV10", "program": "dft", "known_error": "In our tests on 74 crystals, none a known magnet or with a U, 83 quadrupole couplings lay typically 10% from the measured ones, but small ones can be far off, and in four salts with nearly degenerate d orbitals Fe's Mössbauer splittings were mostly 1.6 to 3 times too large."}, "notes": ["The gradients are for atoms at rest. Vzz is the tensor's principal value of largest size. A coupling is the size of eQVzz/h, for the isotope's tabulated quadrupole moment Q (Stone, IAEA, INDC(NDS)-0833, 2021). A site's number counts its element's sites in the structure's order.", "The gradients are those of the magnetic state, whose order, uneven filling of the orbitals or slight distortion can give a site a gradient or an asymmetry that the structure's symmetry forbids. Where it makes a site's atoms differ, the largest is given. An NQR line leaves out the hyperfine field of that order, which would split it.", "The remaining notes are on the crystal's structure and ground state.", "r²SCAN+rVV10 can choose the wrong magnetic order, or give one to a crystal that really has none."], "caution": "The crystal's structure or ground state is in some doubt; see the notes after the results.", "structure": {"cell": {"a": 3.259, "c": 12.705}, "sites": [["Cr", "1a", 0, 0, 0], ["Cr", "1a", 0, 0, 0.4841], ["Se", "1b", "1/3", "2/3", 0.1244], ["Se", "1b", "1/3", "2/3", 0.8756], ["Se", "1c", "2/3", "1/3", 0.6109], ["S", "1c", "2/3", "1/3", 0.3748]], "relaxed_in": "r²SCAN+rVV10", "starting_structure": "a calculated one from the Open Quantum Materials Database"}, "values": {"sites": {"Cr1": {"Vzz_1e21_V_per_m2": -4.11, "asymmetry": 0.72, "isotope": "53Cr", "quadrupole_coupling_size_MHz": 14.9, "highest_NQR_line_MHz": 8.08}, "Cr2": {"Vzz_1e21_V_per_m2": -4.55, "asymmetry": 0.76, "isotope": "53Cr", "quadrupole_coupling_size_MHz": 16.5, "highest_NQR_line_MHz": 9.0}, "Se1": {"Vzz_1e21_V_per_m2": -12.7, "asymmetry": 0.16}, "Se2": {"Vzz_1e21_V_per_m2": -12.5, "asymmetry": 0.16}, "Se3": {"Vzz_1e21_V_per_m2": -13.3, "asymmetry": 0.13}, "S": {"Vzz_1e21_V_per_m2": -5.34, "asymmetry": 0.05, "Vzz_axis": "along c", "isotope": "33S", "quadrupole_coupling_size_MHz": 8.97, "highest_NQR_line_MHz": 4.49}}}, "ground_state": {"method": "r²SCAN+rVV10", "program": "dft", "energy_above_hull_meV_per_atom": 182, "magnetic_order": "antiferromagnetic"}, "notes_on_the_results": {"notes": ["Among the atoms of S, Vzz lies along 2 different directions.", "By Löwdin's projections, S's p orbital along the axis of Vzz holds 1.57 electrons, and the two across it 1.43 each on average. These counts move charge from anions to cations, so they compare only between sites with like neighbours, and to about 0.03 electron. In our tests an imbalance of under 0.2 electron followed the gradient poorly.", "The remaining notes are on the crystal's structure and ground state.", "A non-collinear magnetic order, of which none was calculated, is likely to be lower.", "In its magnetic order, a distortion strains the crystal by up to 0.8% and shifts atoms by up to 0.02 Å, which is averaged out in the structure that is given.", "Calculated moments can open a gap as narrow as this crystal's in one that is really a metal, as r²SCAN's do in TaSe₂, though a real gap may also be wider."]}, "run_times": {"this_property": ["r²SCAN+rVV10 single point with electric field gradients (24 atoms, 256 k-points, spin-polarised): 2.5 min on 16 vCPUs (AMD EPYC).", "r²SCAN+rVV10 single point (24 atoms, 256 k-points, spin-polarised): 4.0 min on 16 vCPUs (AMD EPYC).", "Together these used 1.7 vCPU-hours."]}}